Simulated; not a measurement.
{"formula": "CrCl3", "space_group": "C2/m", "property": "relaxed structure and ground state", "method": {"name": "r²SCAN", "program": "ABINIT 10.8.3", "in_general": "The crystal is relaxed with density functional theory in ABINIT, a plane-wave PAW code, using r²SCAN, a meta-GGA functional, with spin. DFT starts from a learned potential's guess (PET-MAD or PET-OMat) where that lies near the starting structure, and from the starting structure too where the guess goes far. A few collinear magnetic orders are tried wherever a moment survives, and the relaxation keeps the starting symmetry unless such an order lowers it. All this is at 0 K, for perfectly ordered crystals, without zero-point energy, spin–orbit coupling, a Hubbard U or long-range dispersion forces. ABINIT's PAW files are the JTH set, which was made with PBE.", "caveats": ["An early structure has it in P3₂12. This is the accepted one at room temperature, in C2/m."]}, "caution": "Some of these results are doubtful; see the notes after them.", "structure": {"cell": {"a": 6.015, "b": 10.416, "c": 6.359, "beta": 107.76}, "sites": [["Cr", "4g", 0, 0.1666, 0], ["Cl", "4i", 0.2143, 0, 0.2208], ["Cl", "8j", 0.2489, 0.322, 0.2199]], "relaxed_in": "r²SCAN", "starting_structure": "a calculated one from the Materials Project", "before_relaxation": {"space_group": "C2/m", "cell": {"a": 6, "b": 10.383, "c": 6.29, "beta": 107.49}, "sites": [["Cr", "4g", 0, 0.1667, 0], ["Cl", "4i", 0.2135, 0, 0.2234], ["Cl", "8j", 0.2481, 0.3222, 0.2224]]}}, "values": {"volume_Å3_per_atom": 23.71, "density_g_per_cm3": 2.77, "formation_energy_eV_per_atom": -1.531, "band_gap_eV": 2.43, "least_direct_gap_eV": 2.55, "magnetic_order": "ferromagnetic", "net_spin_moment_μB_per_formula_unit": 3.0, "largest_atomic_spin_moment_μB": 2.72}, "notes_on_the_results": {"notes": ["Relaxed CrCl₃: space group C2/m, 8 atoms in the primitive cell, 23.71 Å³ per atom, 2.77 g/cm³", "Neighbours: Cr has 6 Cl at 2.35 Å [CrCl₆ octahedron, angles 85 to 93°]. Cl1 has 2 Cr at 2.35 Å (95° apart). Cl2 has 2 Cr at 2.35 Å (95° apart). The shortest Cr–Cr distance is 3.47 Å.", "The strongest bonds, judged by their lengths, form layers, and the shortest contact between those is Cl–Cl at 3.86 Å.", "Formation energy: −1.531 eV per atom, from antiferromagnetic bcc Cr (space group Im-3m) and Cl₂ molecules.", "Magnetism: undecided, since the lowest states are too close to rank with confidence. One has opposed spins and no net moment, and the results here are for another, which is ferromagnetic, with a net moment of 3.00 μB per formula unit (μ₀M = 0.369 T). The moments within atomic spheres, whose radii are about 0.4 of each atom's shortest bond and so grow with it, are Cr 2.72 μB.", "This is the lowest state found from 14 collinear starts. On the structure relaxed from parallel spins, rougher runs with fewer k-points give the states these energies in meV per Cr, by the share of Cr–Cr pairs that are opposed: none at 3.47 Å, half at 6.36 Å and half at 6.38 Å, −3.3; none at 3.47 Å, all at 6.36 Å and all at 6.38 Å, −1.7; parallel, 0; 1/3 at 3.47 Å, all at 6.36 Å and all at 6.38 Å, +3.0; all at 3.47 Å, all at 6.36 Å and none at 6.38 Å, +10.1. With each relaxed and with the full k-points, the best other state lies 0.4 meV per Cr higher. The gap depends on the order: in r²SCAN and on the same k-points, the other state, with opposed spins and no net moment, has a gap that is 0.07 eV wider. The list leaves out further states, from +5.3 up.", "Band gap (r²SCAN): 2.43 eV, indirect, from the zone-boundary point k = (0, 1, 0) to a point near k = (0.15, 1, 0.35). Both edges belong to the majority spin. The least direct gap within one spin is 2.55 eV, at the zone-boundary point k = (0, 1, 0). Here k is in the reciprocal axes of the conventional cell."]}, "run_times": {"this_calculation": ["ABINIT, r²SCAN single point, 22 runs: from 65 s (8 atoms, 3×3×3 k-mesh, light settings) to 61 min (32 atoms, 32 k-points, spin-polarised) on 16 vCPUs, summing to 4.3 h.", "The learned potential PET-OMat, finite-difference Hessian to precondition DFT's relaxation, 8 runs: from 8 s (8 atoms) to 13 s (16 atoms) on 4 vCPUs, summing to 84 s.", "ABINIT, r²SCAN relaxation, 9 runs (spin-polarised): from 20 min (8 atoms, 5×5×5 k-mesh, 3 steps) to 3.3 h (32 atoms, 30 k-points, 3 steps) on 16 vCPUs, summing to 17 h.", "ABINIT, r²SCAN single point with band energies (8 atoms, 120 k-points, bands at 188 k-points, spin-polarised): 17 min on 16 vCPUs (AMD EPYC).", "Together these used 351 vCPU-hours."]}}